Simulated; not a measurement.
{"material": "amorphous SiO₂/largely crystalline HfO₂ with an oxide layer of 75% Yb and 25% Mg", "family": "dipole layers between amorphous silica and largely crystalline hafnia", "design": {"dopant": "Mg", "codopant": "Yb", "share": 75}, "added_cations_1e14_per_cm2": {"Mg": 1.81, "Yb": 5.44}, "method": "Learned potentials made this structure. NEP89 quenched the two films, and PET-MAD relaxed them, and then, with every mass set to 25 u, melted the middle of the stack at 5000 K, held it at 3200 K for 4.5 ps, cooled it to 1400 K in 9 ps and then to 100 K, and relaxed it. r²SCAN in VASP at 420 eV (PAW, Γ point, dipole correction) then relaxed it for up to 12 steps, towards 0.12 eV/Å. Atoms tagged 0 stayed where the potentials put them, and those tagged 2 moved as one body. A threshold shift is the vacuum step of a blank, which is the same stack with a layer of HfO₂, less this stack's. The learned potential is poor for open 4f shells, so it melted Lu in place of Yb, and only the DFT relaxation tells the two apart. There Yb is trivalent, with its 4f electrons held in the core, so their levels are left out of the gap. Our DFT code has no PAW file of Eu, Gd or Yb with 4f in the core, so VASP calculated these cells. The undoped ones are our DFT code's.", "check_against_measurements": "This method missed its check: for six elements, differences between mean shifts were 0.32 V off, where 0.25 was allowed and predicting no change gives 0.44. That supports a large change's direction, and not its size. The other quantities are unchecked. No measured shift was compared for Yb.", "limits": "There is no silicon channel, gate metal or fixed charge, and the layer was put at the interface by hand. The potentials have no explicit long-range electrostatics. PET-MAD's energies favour large dipoles more than r²SCAN's do, so it probably exaggerates differences between layers. The slab's free faces can set its gap. The melt's height is fixed by an assumed volume for each oxide, which the added thickness mostly repeats.", "note": "This is one small glass. Its step scatters from glass to glass by 0.6 to 1.2 V, depending on the layer, so only the mean of many is a prediction. A state's shares are of its weight inside VASP's PAW spheres, and another division would give other shares.", "zero_of_the_shifts": "The blank only adds HfO₂ to HfO₂, which should shift nothing, yet its vacuum step lies 0.26 ± 0.05 V from that of the stack with no layer, for an unknown cause. So the zero of these shifts is unsure by about that much, and those from the blank were mostly more negative than the measured ones.", "threshold_shift_of_all_cells_V": {"mean": -0.277, "standard_error": 0.067, "cells": 126, "mean_from_the_stack_with_no_layer": -0.003}, "r2SCAN": {"vacuum_step_hafnia_less_silica_eV": -1.323, "slab_gap_eV": 4.361, "highest_filled_state_shares": {"O": 0.89, "Si": 0.0, "Hf": 0.03, "Mg": 0.0, "Yb": 0.08}, "lowest_empty_state_shares": {"O": 0.22, "Si": 0.0, "Hf": 0.69, "Mg": 0.03, "Yb": 0.06}, "threshold_shift_V": -0.621, "largest_force_left_eV_per_angstrom": 0.082, "dopants": {"Mg": {"effective_coordination_number": 4.62, "oxygen_bond_angstrom": 2.034, "share_of_its_oxygens_on_Si": 0.4, "share_of_its_oxygens_on_Hf": 0.6}, "Yb": {"effective_coordination_number": 4.98, "oxygen_bond_angstrom": 2.182, "share_of_its_oxygens_on_Si": 0.4, "share_of_its_oxygens_on_Hf": 0.6}}, "Si_O_Si_bridges": 42, "oxygens_on_one_Si": 12, "O_O_bonds": 0}, "structure_from_the_learned_potentials": {"cell_angstrom": [10.5, 10.5, 29.0], "elements": "O O O O O Si Si O Si Si Si Si O O O O O O Si O O O Si O Si Si O Si Si O O O O O O Si O O O O Si O O O O Si Si Si O O O Si Si Si O O O O O O O Si O O O Si O O Si Si O O Hf Hf O Hf Hf O Hf O O O O O Hf O O O O Hf O O Hf Hf Hf Hf Hf O Hf O O Hf Hf O O O O O O O O Hf O O Hf O Hf O O O O O Hf O O Hf O O O O O Hf O O O O Hf O Hf O O O Hf O Mg O O Yb O O O O O O O O Yb Yb Mg O Yb Yb Yb", "tags": "1110001010101101001111000100110001011100111010110101001111011100011100002121211222111211111221211111222121112222222222212111111221222111211212221111111111111111111", "positions_angstrom": [[7.633, 0.605, 10.127], [1.103, 8.004, 9.511], [7.856, 9.812, 12.629], [3.056, 2.138, 5.339], [9.836, 2.84, 7.632], [6.588, 8.017, 8.588], [8.067, 5.741, 14.05], [6.633, 6.939, 7.384], [2.681, 8.23, 9.319], [5.746, 5.693, 6.896], [5.068, 3.88, 11.374], [9.728, 3.36, 6.077], [9.387, 9.587, 10.588], [4.27, 8.946, 18.001], [7.892, 8.933, 8.434], [1.429, 0.145, 11.585], [4.562, 0.267, 6.506], [6.863, 2.815, 7.572], [6.392, 6.763, 11.546], [1.217, 2.683, 12.029], [5.683, 3.112, 12.659], [6.696, 7.42, 10.097], [1.737, 2.535, 6.173], [1.404, 1.349, 7.249], [3.181, 6.99, 6.752], [0.527, 6.517, 9.925], [0.522, 5.616, 8.581], [4.098, 9.515, 7.373], [8.483, 0.212, 11.479], [3.311, 9.334, 12.983], [2.936, 9.624, 8.524], [5.341, 8.984, 8.262], [10.031, 4.957, 6.202], [9.528, 1.342, 11.954], [1.696, 6.51, 6.351], [0.54, 1.448, 11.304], [3.497, 8.191, 10.694], [7.632, 6.559, 12.621], [3.284, 7.019, 8.386], [5.412, 4.876, 8.258], [1.716, 9.784, 12.928], [0.496, 1.72, 9.734], [5.472, 7.851, 12.328], [1.871, 3.975, 6.941], [3.51, 4.234, 11.65], [6.883, 3.196, 5.977], [2.472, 5.397, 12.118], [1.492, 3.204, 13.51], [3.531, 8.483, 6.25], [9.373, 6.717, 14.451], [0.426, 2.668, 5.217], [3.867, 7.999, 12.243], [5.512, 3.273, 8.372], [0.095, 1.511, 8.204], [9.712, 6.687, 10.786], [4.874, 8.805, 14.899], [1.704, 5.835, 10.809], [5.789, 5.32, 11.275], [6.562, 4.777, 5.848], [4.795, 1.026, 14.02], [7.121, 1.867, 14.566], [8.596, 10.106, 9.202], [9.449, 0.382, 8.107], [4.343, 6.039, 6.172], [8.344, 2.953, 5.369], [5.633, 2.424, 14.133], [5.354, 3.036, 9.993], [3.245, 6.628, 12.828], [0.892, 5.282, 7.042], [4.426, 1.811, 6.13], [4.299, 2.592, 7.553], [5.72, 2.302, 5.282], [7.398, 1.776, 23.353], [8.844, 0.305, 18.517], [2.145, 0.633, 23.772], [0.409, 8.224, 19.444], [3.897, 1.783, 23.353], [7.293, 9.326, 18.132], [0.723, 0.085, 16.114], [2.142, 5.887, 23.78], [0.394, 3.036, 21.774], [9.145, 8.326, 23.722], [5.568, 6.972, 19.635], [3.997, 1.436, 19.176], [3.902, 3.304, 19.602], [5.65, 0.633, 23.776], [9.155, 4.391, 19.913], [1.403, 4.861, 13.259], [2.23, 7.049, 18.984], [7.548, 3.061, 19.642], [5.296, 0.273, 16.479], [0.392, 5.562, 21.966], [3.893, 7.037, 23.35], [3.641, 10.27, 15.277], [9.146, 9.694, 22.244], [5.871, 4.922, 16.721], [7.269, 7.977, 19.674], [7.435, 6.673, 17.573], [9.018, 5.561, 18.156], [6.995, 1.355, 18.747], [9.143, 5.885, 23.783], [0.394, 1.779, 23.353], [5.646, 9.698, 22.248], [5.727, 3.978, 20.149], [5.645, 5.889, 23.78], [2.079, 9.303, 20.136], [5.136, 3.447, 15.353], [9.123, 7.063, 19.668], [7.397, 0.311, 21.955], [5.644, 3.075, 23.728], [9.146, 3.071, 23.736], [2.144, 9.7, 22.244], [2.142, 8.328, 23.716], [0.394, 8.288, 21.763], [7.396, 7.034, 23.352], [0.394, 0.315, 21.958], [9.144, 4.444, 22.261], [7.404, 3.034, 21.774], [5.641, 8.329, 23.722], [0.426, 2.889, 14.67], [3.896, 8.289, 21.764], [4.226, 3.883, 17.669], [3.049, 3.277, 16.056], [5.631, 9.521, 20.171], [2.963, 2.978, 14.084], [5.329, 0.198, 18.47], [9.199, 9.565, 20.107], [7.4, 8.283, 21.766], [3.894, 5.561, 21.967], [0.857, 8.457, 12.871], [3.898, 0.315, 21.96], [5.645, 4.449, 22.258], [2.147, 3.074, 23.728], [2.458, 1.396, 16.456], [2.084, 3.966, 20.019], [9.346, 1.899, 19.558], [0.393, 7.036, 23.35], [7.448, 8.696, 15.434], [3.836, 8.051, 19.712], [9.144, 0.628, 23.774], [9.604, 4.468, 16.594], [7.397, 5.561, 21.966], [2.142, 4.447, 22.257], [3.897, 3.036, 21.771], [0.302, 3.154, 19.871], [1.965, 4.953, 16.071], [7.327, 4.051, 17.877], [9.258, 8.118, 16.151], [4.556, 6.392, 16.745], [0.046, 6.867, 17.519], [9.984, 9.638, 15.002], [10.426, 9.498, 17.831], [8.76, 4.324, 13.896], [6.828, 5.68, 15.088], [2.166, 9.022, 16.152], [1.759, 0.274, 14.218], [9.438, 7.987, 12.384], [2.408, 6.923, 16.881], [0.194, 5.065, 15.034], [9.594, 1.228, 16.815], [6.593, 10.172, 14.348], [5.857, 8.118, 16.653], [8.924, 2.794, 15.441]]}, "structure_after_r2SCAN": {"cell_angstrom": [10.5, 10.5, 29.0], "elements": "O O O O O Si Si O Si Si Si Si O O O O O O Si O O O Si O Si Si O Si Si O O O O O O Si O O O O Si O O O O Si Si Si O O O Si Si Si O O O O O O O Si O O O Si O O Si Si O O Hf Hf O Hf Hf O Hf O O O O O Hf O O O O Hf O O Hf Hf Hf Hf Hf O Hf O O Hf Hf O O O O O O O O Hf O O Hf O Hf O O O O O Hf O O Hf O O O O O Hf O O O O Hf O Hf O O O Hf O Mg O O Yb O O O O O O O O Yb Yb Mg O Yb Yb Yb", "tags": "1110001010101101001111000100110001011100111010110101001111011100011100002121211222111211111221211111222121112222222222212111111221222111211212221111111111111111111", "positions_angstrom": [[7.703, 0.574, 10.178], [1.134, 7.981, 9.541], [7.982, 9.73, 12.639], [3.056, 2.138, 5.339], [9.836, 2.84, 7.632], [6.588, 8.017, 8.588], [8.157, 5.626, 13.995], [6.633, 6.939, 7.384], [2.703, 8.229, 9.332], [5.746, 5.693, 6.896], [5.144, 3.824, 11.355], [9.728, 3.36, 6.077], [9.464, 9.534, 10.558], [4.42, 8.88, 17.884], [7.892, 8.933, 8.434], [1.55, 0.046, 11.515], [4.562, 0.267, 6.506], [6.863, 2.815, 7.572], [6.481, 6.697, 11.521], [1.373, 2.58, 11.986], [5.768, 3.046, 12.622], [6.735, 7.385, 10.077], [1.737, 2.535, 6.173], [1.404, 1.349, 7.249], [3.181, 6.99, 6.752], [0.566, 6.491, 9.947], [0.522, 5.616, 8.581], [4.098, 9.515, 7.373], [8.592, 0.144, 11.491], [3.427, 9.267, 12.977], [2.936, 9.624, 8.524], [5.341, 8.984, 8.262], [10.031, 4.957, 6.202], [9.671, 1.234, 11.986], [1.696, 6.51, 6.351], [0.656, 1.359, 11.278], [3.576, 8.169, 10.674], [7.712, 6.48, 12.601], [3.284, 7.019, 8.386], [5.412, 4.876, 8.258], [1.833, 9.701, 12.874], [0.529, 1.688, 9.725], [5.562, 7.782, 12.312], [1.871, 3.975, 6.941], [3.588, 4.179, 11.612], [6.883, 3.196, 5.977], [2.548, 5.335, 12.074], [1.61, 3.113, 13.465], [3.531, 8.483, 6.25], [9.465, 6.595, 14.424], [0.426, 2.668, 5.217], [3.96, 7.938, 12.216], [5.512, 3.273, 8.372], [0.095, 1.511, 8.204], [9.78, 6.66, 10.853], [4.972, 8.742, 14.907], [1.769, 5.784, 10.776], [5.875, 5.258, 11.244], [6.562, 4.777, 5.848], [4.872, 0.93, 13.946], [7.21, 1.766, 14.488], [8.633, 10.075, 9.209], [9.449, 0.382, 8.107], [4.343, 6.039, 6.172], [8.344, 2.953, 5.369], [5.715, 2.322, 14.072], [5.404, 2.986, 9.974], [3.335, 6.561, 12.783], [0.892, 5.282, 7.042], [4.426, 1.811, 6.13], [4.299, 2.592, 7.553], [5.72, 2.302, 5.282], [7.516, 1.64, 23.242], [8.956, 0.21, 18.422], [2.263, 0.497, 23.661], [0.549, 8.109, 19.343], [4.015, 1.647, 23.241], [7.413, 9.248, 18.022], [0.816, -0.04, 16.025], [2.26, 5.75, 23.669], [0.512, 2.9, 21.663], [9.263, 8.19, 23.611], [5.717, 6.916, 19.462], [4.134, 1.311, 19.09], [4.022, 3.165, 19.528], [5.767, 0.496, 23.665], [9.272, 4.276, 19.832], [1.494, 4.772, 13.211], [2.388, 6.982, 18.875], [7.665, 2.961, 19.55], [5.388, 0.294, 16.394], [0.51, 5.426, 21.854], [4.01, 6.9, 23.239], [3.742, 10.204, 15.251], [9.263, 9.558, 22.132], [5.946, 4.765, 16.653], [7.433, 7.898, 19.566], [7.645, 6.632, 17.5], [9.152, 5.453, 18.083], [7.128, 1.266, 18.663], [9.26, 5.748, 23.672], [0.512, 1.643, 23.242], [5.764, 9.561, 22.136], [5.841, 3.85, 20.057], [5.762, 5.752, 23.668], [2.198, 9.192, 20.039], [5.231, 3.333, 15.304], [9.274, 6.96, 19.576], [7.515, 0.175, 21.844], [5.762, 2.939, 23.616], [9.264, 2.935, 23.624], [2.262, 9.564, 22.133], [2.259, 8.191, 23.605], [0.512, 8.152, 21.652], [7.513, 6.897, 23.241], [0.512, 0.178, 21.846], [9.262, 4.307, 22.15], [7.522, 2.898, 21.663], [5.759, 8.193, 23.611], [0.514, 2.804, 14.597], [4.013, 8.152, 21.653], [4.338, 3.751, 17.605], [3.149, 3.173, 16.01], [5.751, 9.425, 20.068], [3.076, 2.897, 14.05], [5.478, 0.115, 18.361], [9.283, 9.45, 20.004], [7.517, 8.147, 21.655], [4.012, 5.425, 21.856], [0.997, 8.36, 12.807], [4.016, 0.178, 21.849], [5.763, 4.313, 22.146], [2.264, 2.938, 23.616], [2.518, 1.315, 16.391], [2.209, 3.849, 19.924], [9.471, 1.801, 19.431], [0.511, 6.899, 23.238], [7.535, 8.562, 15.349], [3.989, 7.988, 19.598], [9.261, 0.492, 23.662], [9.697, 4.358, 16.515], [7.514, 5.424, 21.855], [2.26, 4.311, 22.145], [4.014, 2.9, 21.659], [0.424, 3.034, 19.771], [2.072, 4.843, 16.0], [7.427, 3.999, 17.826], [9.323, 8.007, 16.143], [4.657, 6.253, 16.666], [0.196, 6.754, 17.447], [10.112, 9.452, 14.923], [10.531, 9.393, 17.755], [8.841, 4.208, 13.805], [6.939, 5.547, 15.059], [2.279, 8.948, 16.102], [1.837, 0.197, 14.162], [9.53, 7.936, 12.489], [2.516, 6.82, 16.782], [0.295, 4.958, 14.969], [9.669, 1.089, 16.691], [6.666, 10.071, 14.322], [5.976, 7.95, 16.604], [9.022, 2.691, 15.347]]}, "run_times": ["melt and quench of 2 cells with the learned potential PET-MAD, 64 runs (163 atoms): 2,110 to 5,695 s each on 4 vCPUs (AMD EPYC, Intel Xeon).", "r²SCAN relaxation in VASP, 128 runs (163 atoms): 940 to 15,876 s each on 16 vCPUs (AMD EPYC, Intel Xeon).", "HSE06 single point in VASP, 4 runs (163 atoms): 1,570 to 2,206 s each on 16 vCPUs (AMD EPYC)."]}